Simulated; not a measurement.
{"formula": "ScTaAl2", "space_group": "Pmmm", "property": "optical response and colour of a metal", "method": {"name": "r²SCAN", "program": "dft", "known_error": "In our tests on 21 metals, its reflectance near 633 nm missed the measured one by 4 percentage points in the median, but by 19 to 28 in copper, TiN and AuAl₂, and in an earlier test by 38 in VN."}, "notes": ["The spectrum is that of independent particles, without local fields or spin–orbit coupling. The free electrons' damping isn't calculated, but taken as 0.1 eV. The transitions between bands are smeared by 0.1 eV, and their lifetimes, which would smooth peaks and dips, are left out.", "A reflectance is a flat surface's at normal incidence, and the colour is that of its mirror reflection in daylight. They and ε are means over polarisations. The film is free-standing and has that mean ε, and the sunlight is AM1.5G. The sphere is far smaller than the wavelength, and a value for a range is a mean over photon energy.", "These are the figures of the magnetic order that is given, and can change much with that order. The plasma energy and colour can be far off if the moments are false.", "The lowest plasmon is taken as the first energy at which ε₁ rises through zero with an ε₂ under 2, or under 5 if that zero is sharp. The strongest peak of energy loss can lie far higher. Over 8 eV ε₁ often grazes zero, so the plasmon can be many eV wide, and another zero could have counted. Its energy hasn't been tested against measurement.", "The remaining notes are on the crystal's structure and ground state.", "r²SCAN can give a metal moments that are too large, or that the real one lacks, and can choose the wrong order."], "caution": "The crystal's structure or ground state is in some doubt; see the notes after the results.", "structure": {"cell": {"a": 2.917, "b": 4.086, "c": 5.949}, "sites": [["Sc", "1a", 0, 0, 0], ["Ta", "1c", 0, 0, 0.5], ["Al", "2t", 0.5, 0.5, 0.2704]], "relaxed_in": "r²SCAN", "starting_structure": "a calculated one from the Alexandria database"}, "values": {"unscreened_plasma_energy_of_free_electrons_eV": 4.13, "least_unscreened_plasma_energy_over_polarisations_eV": 3.99, "polarisation_of_plasmon_and_onset": "none, as they are those of the mean ε", "lowest_plasmon_eV": 16.67, "interband_onset_eV": null, "reflectance_percent": {"450 nm": 50, "550 nm": 50, "633 nm": 52, "650 nm": 53}, "permittivity_at_633_nm": {"ε1": 0.37, "ε2": 18}, "interband_ε2": {"0.5 eV": 48, "0.75 eV": 38, "1 eV": 32, "1.25 eV": 28, "1.5 eV": 22, "2 eV": 17, "3 eV": 15, "5 eV": 8.4}, "colour_CIELAB": {"L*": 76, "a*": 1, "b*": 0, "C*": 1}, "sunlight_absorbed_by_an_opaque_piece_percent": 43, "daylight_through_a_10_nm_film_percent": 26, "width_of_hyperbolic_range_eV": 0.0, "absorption_of_a_small_sphere_in_water_um2_per_um3": {"400 to 700 nm": 15, "700 to 1350 nm": 5.7}, "mean_interband_ε2_from_800_to_2500_nm": 33}, "ground_state": {"method": "r²SCAN", "program": "dft", "energy_above_hull_meV_per_atom": 96, "magnetic_order": "antiferromagnetic", "kind_of_order_is_decided_in_this_method": false}, "notes_on_the_results": {"notes": ["The free electrons' plasma energy is 4.13 eV (4.2 along a, 4.0 along b and 4.2 along c). The mean ε₁ first rises through zero at 1.90 eV, but with an ε₂ of 18 that is too damped to count as a plasmon. The lowest zero that is sharp, or has little loss, is the plasmon at 16.67 eV.", "The mean ε₂ of the transitions between bands is already over 1 at 0.3 eV, the lowest energy that is looked at, so no onset is given. A clear window, in which it stays under 1 just above the plasmon, is looked for only where the plasmon lies under 5 eV.", "At 633 nm, by axis, ε is 1.4 + 19i along a, −2.1 + 16i along b and 1.8 + 19i along c.", "The absorption of a small sphere of it in water has no strong, clear peak between 0.5 and 5 eV, but rises to 58 μm² per μm³ by 5 eV. The sphere's plasmon needs ε₁ near −3.5 and a small ε₂.", "From 5.02 eV to 6.83 eV, ε₁ is negative for one polarisation and positive for another, and that is the widest of several such stretches. But to count as hyperbolic it has to be larger in size than ε₂ in both, and no such range is 0.05 eV wide. Within that stretch it comes nearest at 5.45 eV, where ε is −0.42 + 11i along a, 1.8 + 7.6i along b and −2.1 + 8.7i along c.", "The remaining notes are on the crystal's structure and ground state.", "The magnetic order is undecided, since the lowest states are too close to rank with confidence."]}, "run_times": {"this_property": ["r²SCAN single point with independent-particle optics (8 atoms, 1,408 k-points, 704-point k-mesh for the optics, 95 bands, k·p interpolation between the k-points, spin-polarised): 2.2 min on 16 vCPUs (Intel Xeon)."]}}